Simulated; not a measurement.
{"formula": "Ba2AgCuS2F2", "space_group": "P-4m2", "property": "Pockels effect", "method": {"name": "r²SCAN perturbation theory for χ⁽²⁾, the Raman tensors, the Born charges and the vibrations at Γ, in a clamped cell at 0 K and at low optical frequency", "program": "The DFT code, with our own scripts for combining those by Veithen, Gonze and Ghosez's formula", "known_error": "In our tests of χ⁽²⁾, from which the electrons' part follows, on 17 crystals with gaps over 1.5 eV in r²SCAN, a main entry was typically 15% from the one measured with infrared light and at worst 3 times it, in NaNO₂, and small entries were far rougher."}, "notes": ["The electrons' response keeps r²SCAN's own gap, which is about 1.9 eV on its k-mesh, though a mesh can miss the band edges. The electrons' part of r doesn't rest on the vibrations, and is given for its own best directions.", "Copper's filled 3d levels lie too high in r²SCAN, which often makes the gap far too narrow, so the electrons' response may be several times too large.", "The remaining notes are on the crystal's structure and ground state.", "r²SCAN puts Cu's and Ag's filled d levels too high, so such a compound's gap is typically 0.6 to 1.1 eV too narrow, and can close."], "structure": {"cell": {"a": 4.184, "c": 9.2}, "sites": [["Ag", "1a", 0, 0, 0], ["Ba", "2g", 0, 0.5, 0.3279], ["Cu", "1b", 0.5, 0.5, 0], ["S", "2g", 0, 0.5, 0.8383], ["F", "1c", 0.5, 0.5, 0.5], ["F", "1d", 0, 0, 0.5]], "relaxed_in": "r²SCAN", "starting_structure": "a calculated one from the Open Quantum Materials Database"}, "values": {"largest_r_pm_per_V": null, "largest_n3r_pm_per_V": null, "largest_n3r_over_the_permittivity_along_the_field_pm_per_V": null, "largest_electrons_part_pm_per_V": 0.11, "refractive_indices_for_light_polarised": {"across c": 2.286, "along c": 2.008}}, "ground_state": {"method": "r²SCAN", "program": "dft", "energy_above_hull_meV_per_atom": 32, "magnetic_order": "none"}, "notes_on_the_results": {"notes": ["No r is given. A vibration at Γ is imaginary, at 60i cm⁻¹, so in r²SCAN the crystal would distort, unless zero-point motion or heat holds it. The ions' response is given only at a minimum. That vibration's kinetic energy is 39% Cu, 34% S, 15% Ag and 11% Ba. Moving the atoms along the vibration at 60i cm⁻¹ would lower the space group to Pm or C2, or further, depending on how its components are combined."]}, "run_times": {"this_property": ["r²SCAN DFPT Raman tensors and χ⁽²⁾ with their ground state (8 atoms, 108 k-points, further k-points of its own for the field's response): 1.8 min on 16 vCPUs (AMD EPYC).", "r²SCAN DFPT Γ-point phonons, permittivity and Born charges with their ground state (8 atoms, 100 k-points, further k-points of its own for the field's response): 29 s on 16 vCPUs (AMD EPYC).", "Together these used 36 vCPU-minutes."]}}